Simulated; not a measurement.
{"formula": "Li4Sc3PaS8", "space_group": "R-3m", "property": "magnetic ground state among collinear orders", "method": {"name": "r²SCAN", "program": "dft", "known_error": "On compounds of Ce, Yb and the actinides in our tests, it told rightly whether a magnet has a net moment or is an antiferromagnet in 29 of 41, and gave moments to 30 of 43 that have no magnetic order. Its competing phases and elements may have used any of our builds. Put on one zero, their energies agreed within 0.13 meV per atom in nine of ten, but about one magnetic run in fifty ended in another state."}, "notes": ["The moments are spins alone, and a site's is that within a sphere whose radius is about 0.4 of its atom's shortest bond.", "The values with spin–orbit coupling rest on a further run, with no atom moved and the spins started along c. All the others leave it out.", "Few compounds of Pa have been made, so a missing competing phase is likelier than usual.", "A partly filled 5f shell has several states in r²SCAN, and a calculation can end in one that is up to 0.1 eV per atom above the lowest, with another gap and another ranking of the magnetic orders.", "The moments on protactinium are the spins alone, without the orbital moment, which opposes the spin and is usually as large or larger. The real moments on protactinium, and their order, may be quite different, or they may vanish.", "The fillings of the 5f orbitals in these states weren't compared, so some of the difference between them may not be a coupling of the spins.", "r²SCAN can give a metal moments that are too large, or that the real one lacks, and can choose the wrong order."], "caution": "Some of these results are doubtful; see the notes after them.", "structure": {"cell": {"a": 7.508, "c": 18.371}, "sites": [["Li", "3a", 0, 0, 0], ["Li", "9e", 0.5, 0, 0], ["Sc", "9d", 0.5, 0, 0.5], ["Pa", "3b", 0, 0, 0.5], ["S", "6c", 0, 0, 0.2461], ["S", "18h", 0.1609, 0.8391, 0.0838]], "relaxed_in": "r²SCAN", "starting_structure": "a calculated one from the Alexandria database"}, "values": {"magnetic_order": "antiferromagnetic", "kind_of_order_is_decided_in_this_method": true, "net_moment_μB_per_formula_unit": 0.0, "site_moments_μB": {"Sc": [0.08, -0.08, 0.0], "Pa": [0.91, -0.91]}, "with_spin_orbit": {"sizes_of_spin_moments_μB": {"Pa": 0.8}}, "without_it_on_the_same_k_points": {"sizes_of_spin_moments_μB": {"Pa": 0.91}}, "list_of_orders": [{"order": "the ground state's order (spins opposed in 2/3 of the Pa–Pa pairs at 7.49 Å and 2/3 at 7.51 Å)", "energy_meV_per_magnetic_atom": -36}, {"order": "spins opposed in 2/3 of the Pa–Pa pairs at 7.49 Å and 1/3 at 7.51 Å", "energy_meV_per_magnetic_atom": -32}, {"order": "parallel spins", "energy_meV_per_magnetic_atom": 0}, {"order": "spins opposed in none of the Pa–Pa pairs at 7.49 Å and all at 7.51 Å", "energy_meV_per_magnetic_atom": 5.6}]}, "ground_state": {"method": "r²SCAN", "program": "dft", "energy_above_hull_meV_per_atom": 37}, "notes_on_the_results": {"notes": ["By their coarse meshes of k-points, the list's energies can be several meV off.", "Spins are opposed in 2/3 of the Pa–Pa pairs at 7.51 Å and in none at 10.61 Å. The spins form alternating (012) layers, 5.3 Å apart.", "This is the lowest state found from seven collinear starts. The list's distances and energies, per Pa, are from rougher runs with fewer k-points, on the structure relaxed from parallel spins. With the two compared states relaxed and with the full k-points, this state lies 37 meV per Pa below parallel spins. The list leaves out the state without moments, which lies at +211.", "The ground state's Fermi level lies about 0.4 eV above a gap of about 2.1 eV, with 4 electrons between them for every 32 atoms. r²SCAN puts the filled 5f levels of protactinium too high and the empty ones too low, which can close a gap."]}}